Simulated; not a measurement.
{"formula": "CuAlSe2", "space_group": "I-42d", "property": "relaxed structure and ground state", "method": {"name": "r²SCAN+rVV10", "program": "dft", "in_general": "The crystal is relaxed with density functional theory in a plane-wave PAW code, using r²SCAN+rVV10, with spin. That is r²SCAN, a meta-GGA functional, with the nonlocal rVV10 term for dispersion forces. DFT starts from a learned potential's guess (PET-MAD or PET-OMat) where that lies near the starting structure, and from the starting structure too where the guess goes far. A few collinear magnetic orders are tried wherever a moment survives, and the relaxation keeps the starting symmetry unless such an order lowers it. All this is at 0 K, for perfectly ordered crystals, without zero-point energy, spin–orbit coupling or a Hubbard U."}, "values": {"volume_Å3_per_atom": 21.36, "density_g_per_cm3": 4.83, "formation_energy_eV_per_atom": -0.737, "cohesive_energy_eV_per_atom": 4.06, "band_gap_eV": 1.52, "least_direct_gap_eV": 1.52, "magnetic_order": "none"}, "structure": {"cell": {"a": 5.571, "c": 11.011}, "sites": [["Cu", "4a", 0, 0, 0], ["Al", "4b", 0, 0, 0.5], ["Se", "8d", 0.2516, 0.25, 0.125]], "relaxed_in": "r²SCAN+rVV10", "starting_structure": "a measured one from the Crystallography Open Database", "before_relaxation": {"space_group": "I-42d", "cell": {"a": 5.617, "c": 10.922}, "sites": [["Cu", "4a", 0, 0, 0], ["Al", "4b", 0, 0, 0.5], ["Se", "8d", 0.26, 0.25, 0.125]]}}, "measured": ["Measured at an unlisted temperature: a = 5.617 Å and c = 10.922 Å (Hahn et al., Zeitschrift für anorganische und allgemeine Chemie 271, 153, 1953; COD 1542202). The relaxed volume is 0.8% smaller. In the measured cell, the relaxed fractional coordinates put every atom within 0.05 Å of its measured place."], "notes_on_the_results": {"notes": ["Relaxed CuAlSe₂: space group I-42d, 8 atoms in the primitive cell, 21.36 Å³ per atom, 4.83 g/cm³", "Neighbours: Cu has 4 Se at 2.41 Å [CuSe₄ tetrahedron]. Al has 4 Se at 2.40 Å [AlSe₄ tetrahedron]. Se has 2 Al at 2.40 Å and 2 Cu at 2.41 Å. The shortest Cu–Cu distance is 3.92 Å, Cu–Al 3.92 Å and Al–Al 3.92 Å.", "Formation energy: −0.737 eV per atom, from fcc Cu (space group Fm-3m), fcc Al (space group Fm-3m) and trigonal Se (space group P3_121).", "Magnetism: no moments survive from a start with parallel spins.", "Band gap (r²SCAN+rVV10): 1.52 eV, direct, at Γ."]}, "run_times": {"this_calculation": ["r²SCAN+rVV10 single point, 2 runs (8 atoms): 9 s (245 k-points) and 25 s (75 k-points, spin-polarised) on 4 vCPUs.", "r²SCAN+rVV10 relaxation (8 atoms, 75 k-points, 5 steps): 10 s on 4 vCPUs (AMD EPYC).", "r²SCAN+rVV10 single point with band energies, 2 runs (8 atoms, 75 k-points): 7 s (bands at 11 k-points) and 8 s (bands at 38 k-points) on 4 vCPUs (AMD EPYC).", "Together these used 3.9 vCPU-minutes."]}}